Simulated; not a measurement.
{"series": "Ions by the loss of X from SiMeX2, in the gas", "what_changes": "the ligand X", "about": "These values are gathered from the members' own records, and the series may have further members that aren't given here. A pair of members is compared in the methods that have both. The methods disagree on it if two put it in opposite orders, each by more than any stated margin, and it's otherwise too close to tell if one is within that margin. Signs are counted likewise. A percentage is null where the mean size is within the margin. Agreement between methods doesn't show that they're right.", "quantities": [{"quantity": "the threshold at 0 K of dissociative attachment, with the electron on what is lost, in eV", "methods_and_checks": ["A threshold is the least energy that an electron has to bring for the parts at rest, with no barrier or resonance calculated, and a negative one means that the step gives out energy. Single points in PySCF, in a triple-zeta basis with diffuse functions (quadruple zeta for CCSD(T)), on ωB97X-D3(BJ) structures, with a shared spin–orbit shift and, unless the value is vertical, zero-point energy. A member may never have been made. Each ion has the lowest form that any start reached. Other isomers weren't searched for, and may lie lower. Thresholds of attachment aren't checked against measurements."], "members": [{"member": "e⁻ + SiH2Me → SiHMe + H⁻ (X = H)", "ωB97M-V": 1.99, "PBE0-D3(BJ)": 2.38, "r²SCAN-D4": 2.45, "B2GP-PLYP-D3(BJ)": 2.38, "CCSD(T)": 2.14}, {"member": "e⁻ + SiMeF2 → SiMeF + F⁻ (X = F)", "ωB97M-V": 1.68, "PBE0-D3(BJ)": 1.99, "r²SCAN-D4": 2.18, "B2GP-PLYP-D3(BJ)": 1.86, "CCSD(T)": 1.83}, {"member": "e⁻ + SiMeCl2 → SiMeCl + Cl⁻ (X = Cl)", "ωB97M-V": -0.34, "PBE0-D3(BJ)": 0.01, "r²SCAN-D4": 0.11, "B2GP-PLYP-D3(BJ)": -0.14, "CCSD(T)": -0.23}, {"member": "e⁻ + SiMeBr2 → SiMeBr + Br⁻ (X = Br)", "ωB97M-V": -0.75, "PBE0-D3(BJ)": -0.4, "r²SCAN-D4": -0.33, "B2GP-PLYP-D3(BJ)": -0.54, "CCSD(T)": -0.68}, {"member": "e⁻ + SiMeI2 → SiMeI + I⁻ (X = I)", "ωB97M-V": -1.17, "PBE0-D3(BJ)": -0.8, "r²SCAN-D4": -0.76, "B2GP-PLYP-D3(BJ)": -0.9, "CCSD(T)": -1.1}, {"member": "e⁻ + SiMe(NH2)2 → SiMe(NH2) + NH2⁻ (X = NH2, amido)", "ωB97M-V": 2.01, "PBE0-D3(BJ)": 2.34, "r²SCAN-D4": 2.38, "B2GP-PLYP-D3(BJ)": 2.17, "CCSD(T)": 2.03}, {"member": "e⁻ + SiMe(NMe2)2 → SiMe(NMe2) + NMe2⁻ (X = NMe2, dimethylamido)", "ωB97M-V": 1.63, "PBE0-D3(BJ)": 1.88, "r²SCAN-D4": 1.86, "B2GP-PLYP-D3(BJ)": 1.8, "CCSD(T)": 1.71}, {"member": "e⁻ + SiMe(OH)2 → SiMe(OH) + OH⁻ (X = OH, hydroxo)", "ωB97M-V": 2.06, "PBE0-D3(BJ)": 2.38, "r²SCAN-D4": 2.49, "B2GP-PLYP-D3(BJ)": 2.21, "CCSD(T)": 2.12}, {"member": "e⁻ + SiMe(OMe)2 → SiMe(OMe) + OCH3⁻ (X = OMe, methoxo)", "ωB97M-V": 1.67, "PBE0-D3(BJ)": 1.92, "r²SCAN-D4": 2.0, "B2GP-PLYP-D3(BJ)": 1.87, "CCSD(T)": 1.8}, {"member": "e⁻ + SiMe(OEt)2 → SiMe(OEt) + OEt⁻ (X = OEt, ethoxo)", "ωB97M-V": 1.58, "PBE0-D3(BJ)": 1.82, "r²SCAN-D4": 1.88, "B2GP-PLYP-D3(BJ)": 1.77, "CCSD(T)": 1.69}], "agreement": {"margin": 0.05, "all methods": {"on_each_member's_sign": {"agree": 9, "disagree": 1}, "on_each_pair's_order": {"agree": 38, "disagree": 1, "too_close_to_tell": 6}}, "PBE0-D3(BJ) against ωB97M-V": {"on_each_member's_sign": {"agree": 9, "disagree": 0, "too_close_to_tell": 1}, "on_each_pair's_order": {"agree": 38, "disagree": 0, "too_close_to_tell": 7}, "mean_difference": 0.316, "mean_absolute_difference_as_percent_of_the_mean_size": 21.2, "mean_absolute_difference_in_changes_between_members_as_percent_of_their_mean_size": 4.7}, "r²SCAN-D4 against ωB97M-V": {"on_each_member's_sign": {"agree": 9, "disagree": 1}, "on_each_pair's_order": {"agree": 38, "disagree": 0, "too_close_to_tell": 7}, "mean_difference": 0.39, "mean_absolute_difference_as_percent_of_the_mean_size": 26.2, "mean_absolute_difference_in_changes_between_members_as_percent_of_their_mean_size": 7.2}, "B2GP-PLYP-D3(BJ) against ωB97M-V": {"on_each_member's_sign": {"agree": 10, "disagree": 0}, "on_each_pair's_order": {"agree": 38, "disagree": 1, "too_close_to_tell": 6}, "mean_difference": 0.212, "mean_absolute_difference_as_percent_of_the_mean_size": 14.2, "mean_absolute_difference_in_changes_between_members_as_percent_of_their_mean_size": 5.3}, "CCSD(T) against ωB97M-V": {"on_each_member's_sign": {"agree": 10, "disagree": 0}, "on_each_pair's_order": {"agree": 38, "disagree": 0, "too_close_to_tell": 7}, "mean_difference": 0.095, "mean_absolute_difference_as_percent_of_the_mean_size": 6.4, "mean_absolute_difference_in_changes_between_members_as_percent_of_their_mean_size": 3.7}}}, {"quantity": "the threshold at 0 K of dissociative ionisation, in eV", "methods_and_checks": ["A threshold is the least energy that an electron has to bring for the parts at rest, with no barrier or resonance calculated, and a negative one means that the step gives out energy. Single points in PySCF, in a triple-zeta basis with diffuse functions (quadruple zeta for CCSD(T)), on ωB97X-D3(BJ) structures, with a shared spin–orbit shift and, unless the value is vertical, zero-point energy. A member may never have been made. Each ion has the lowest form that any start reached. Other isomers weren't searched for, and may lie lower. The check that follows covers only the members that are marked as within it. On 16 measured thresholds of dissociative ionisation (of halomethanes, three hydrides and three carbonyls), ωB97M-V is off by a mean of 0.25 eV (2.1%), which passes the limit of 3% that was set beforehand, as do its trends."], "members": [{"member": "e⁻ + SiH2Me → SiHMe⁺ + H + 2 e⁻ (X = H)", "ωB97M-V": 11.05, "PBE0-D3(BJ)": 11.12, "r²SCAN-D4": 11.21, "B2GP-PLYP-D3(BJ)": 11.07, "CCSD(T)": 11.25}, {"member": "e⁻ + SiMeF2 → SiMeF⁺ + F + 2 e⁻ (X = F)", "ωB97M-V": 13.81, "PBE0-D3(BJ)": 13.85, "r²SCAN-D4": 13.99, "B2GP-PLYP-D3(BJ)": 13.91, "CCSD(T)": 14.03}, {"member": "e⁻ + SiMeCl2 → SiMeCl⁺ + Cl + 2 e⁻ (X = Cl)", "ωB97M-V": 11.81, "PBE0-D3(BJ)": 11.93, "r²SCAN-D4": 11.97, "B2GP-PLYP-D3(BJ)": 11.83, "CCSD(T)": 11.92}, {"member": "e⁻ + SiMeBr2 → SiMeBr⁺ + Br + 2 e⁻ (X = Br)", "ωB97M-V": 10.95, "PBE0-D3(BJ)": 11.16, "r²SCAN-D4": 11.19, "B2GP-PLYP-D3(BJ)": 11.05, "CCSD(T)": 11.1}, {"member": "e⁻ + SiMeI2 → SiMeI⁺ + I + 2 e⁻ (X = I)", "ωB97M-V": 10.06, "PBE0-D3(BJ)": 10.28, "r²SCAN-D4": 10.24, "B2GP-PLYP-D3(BJ)": 10.17, "CCSD(T)": 10.14}, {"member": "e⁻ + SiMe(NH2)2 → SiMe(NH2)⁺ + NH2 + 2 e⁻ (X = NH2, amido)", "ωB97M-V": 10.61, "PBE0-D3(BJ)": 10.63, "r²SCAN-D4": 10.56, "B2GP-PLYP-D3(BJ)": 10.62, "CCSD(T)": 10.73}, {"member": "e⁻ + SiMe(OH)2 → SiMe(OH)⁺ + OH + 2 e⁻ (X = OH, hydroxo)", "ωB97M-V": 11.93, "PBE0-D3(BJ)": 11.97, "r²SCAN-D4": 12.01, "B2GP-PLYP-D3(BJ)": 12.01, "CCSD(T)": 12.14}, {"member": "e⁻ + SiMe(OMe)2 → SiMe(OMe)⁺ + OCH3 + 2 e⁻ (X = OMe, methoxo)", "ωB97M-V": 11.06, "PBE0-D3(BJ)": 11.06, "r²SCAN-D4": 11.05, "B2GP-PLYP-D3(BJ)": 11.17, "CCSD(T)": 11.32}, {"member": "e⁻ + SiMe(OEt)2 → SiMe(OEt)⁺ + OEt + 2 e⁻ (X = OEt, ethoxo)", "note": "OEt keeps 1 imaginary mode, of up to 64i cm⁻¹, which pushing the atoms that way didn't remove.", "ωB97M-V": 10.95, "PBE0-D3(BJ)": 10.93, "r²SCAN-D4": 10.92, "B2GP-PLYP-D3(BJ)": 11.08, "CCSD(T)": 11.24}], "agreement": {"margin": 0.05, "all methods": {"on_each_member's_sign": {"agree": 9, "disagree": 0}, "on_each_pair's_order": {"agree": 30, "disagree": 3, "too_close_to_tell": 3}}, "PBE0-D3(BJ) against ωB97M-V": {"on_each_member's_sign": {"agree": 9, "disagree": 0}, "on_each_pair's_order": {"agree": 31, "disagree": 1, "too_close_to_tell": 4}, "mean_difference": 0.0778, "mean_absolute_difference_as_percent_of_the_mean_size": 0.7, "mean_absolute_difference_in_changes_between_members_as_percent_of_their_mean_size": 8.8}, "r²SCAN-D4 against ωB97M-V": {"on_each_member's_sign": {"agree": 9, "disagree": 0}, "on_each_pair's_order": {"agree": 31, "disagree": 1, "too_close_to_tell": 4}, "mean_difference": 0.101, "mean_absolute_difference_as_percent_of_the_mean_size": 1.1, "mean_absolute_difference_in_changes_between_members_as_percent_of_their_mean_size": 10.8}, "B2GP-PLYP-D3(BJ) against ωB97M-V": {"on_each_member's_sign": {"agree": 9, "disagree": 0}, "on_each_pair's_order": {"agree": 32, "disagree": 0, "too_close_to_tell": 4}, "mean_difference": 0.0756, "mean_absolute_difference_as_percent_of_the_mean_size": 0.7, "mean_absolute_difference_in_changes_between_members_as_percent_of_their_mean_size": 4.6}, "CCSD(T) against ωB97M-V": {"on_each_member's_sign": {"agree": 9, "disagree": 0}, "on_each_pair's_order": {"agree": 33, "disagree": 0, "too_close_to_tell": 3}, "mean_difference": 0.182, "mean_absolute_difference_as_percent_of_the_mean_size": 1.6, "mean_absolute_difference_in_changes_between_members_as_percent_of_their_mean_size": 7.5}}}, {"quantity": "the threshold at 0 K of dissociative attachment, with the electron on what remains, in eV", "methods_and_checks": ["A threshold is the least energy that an electron has to bring for the parts at rest, with no barrier or resonance calculated, and a negative one means that the step gives out energy. Single points in PySCF, in a triple-zeta basis with diffuse functions (quadruple zeta for CCSD(T)), on ωB97X-D3(BJ) structures, with a shared spin–orbit shift and, unless the value is vertical, zero-point energy. A member may never have been made. Each ion has the lowest form that any start reached. Other isomers weren't searched for, and may lie lower. Thresholds of attachment aren't checked against measurements."], "members": [{"member": "e⁻ + SiH2Me → SiHMe⁻ + H (X = H)", "ωB97M-V": 2.15, "PBE0-D3(BJ)": 2.12, "r²SCAN-D4": 2.17, "B2GP-PLYP-D3(BJ)": 2.22, "CCSD(T)": 2.16}, {"member": "e⁻ + SiMeF2 → SiMeF⁻ + F (X = F)", "ωB97M-V": 4.75, "PBE0-D3(BJ)": 4.7, "r²SCAN-D4": 4.88, "B2GP-PLYP-D3(BJ)": 4.87, "CCSD(T)": 4.81}, {"member": "e⁻ + SiMeCl2 → SiMeCl⁻ + Cl (X = Cl)", "ωB97M-V": 2.53, "PBE0-D3(BJ)": 2.59, "r²SCAN-D4": 2.66, "B2GP-PLYP-D3(BJ)": 2.56, "CCSD(T)": 2.46}, {"member": "e⁻ + SiMeBr2 → SiMeBr⁻ + Br (X = Br)", "ωB97M-V": 1.6, "PBE0-D3(BJ)": 1.77, "r²SCAN-D4": 1.84, "B2GP-PLYP-D3(BJ)": 1.73, "CCSD(T)": 1.59}, {"member": "e⁻ + SiMeI2 → SiMeI⁻ + I (X = I)", "ωB97M-V": 0.65, "PBE0-D3(BJ)": 0.89, "r²SCAN-D4": 0.88, "B2GP-PLYP-D3(BJ)": 0.85, "CCSD(T)": 0.64}, {"member": "e⁻ + SiMe(OH)2 → SiMe(OH)⁻ + OH (X = OH, hydroxo)", "ωB97M-V": 3.84, "PBE0-D3(BJ)": 3.81, "r²SCAN-D4": 3.87, "B2GP-PLYP-D3(BJ)": 3.95, "CCSD(T)": 3.86}, {"member": "e⁻ + SiMe(OMe)2 → SiMe(OMe)⁻ + OCH3 (X = OMe, methoxo)", "ωB97M-V": 3.13, "PBE0-D3(BJ)": 3.07, "r²SCAN-D4": 3.09, "B2GP-PLYP-D3(BJ)": 3.31, "CCSD(T)": 3.24}, {"member": "e⁻ + SiMe(OEt)2 → SiMe(OEt)⁻ + OEt (X = OEt, ethoxo)", "note": "OEt keeps 1 imaginary mode, of up to 64i cm⁻¹, which pushing the atoms that way didn't remove.", "ωB97M-V": 3.13, "PBE0-D3(BJ)": 3.06, "r²SCAN-D4": 3.08, "B2GP-PLYP-D3(BJ)": 3.33, "CCSD(T)": 3.26}], "agreement": {"margin": 0.05, "all methods": {"on_each_member's_sign": {"agree": 8, "disagree": 0}, "on_each_pair's_order": {"agree": 27, "disagree": 0, "too_close_to_tell": 1}}, "PBE0-D3(BJ) against ωB97M-V": {"on_each_member's_sign": {"agree": 8, "disagree": 0}, "on_each_pair's_order": {"agree": 27, "disagree": 0, "too_close_to_tell": 1}, "mean_difference": 0.0288, "mean_absolute_difference_as_percent_of_the_mean_size": 3.3, "mean_absolute_difference_in_changes_between_members_as_percent_of_their_mean_size": 8.4}, "r²SCAN-D4 against ωB97M-V": {"on_each_member's_sign": {"agree": 8, "disagree": 0}, "on_each_pair's_order": {"agree": 27, "disagree": 0, "too_close_to_tell": 1}, "mean_difference": 0.0863, "mean_absolute_difference_as_percent_of_the_mean_size": 4.0, "mean_absolute_difference_in_changes_between_members_as_percent_of_their_mean_size": 8.8}, "B2GP-PLYP-D3(BJ) against ωB97M-V": {"on_each_member's_sign": {"agree": 8, "disagree": 0}, "on_each_pair's_order": {"agree": 27, "disagree": 0, "too_close_to_tell": 1}, "mean_difference": 0.13, "mean_absolute_difference_as_percent_of_the_mean_size": 4.8, "mean_absolute_difference_in_changes_between_members_as_percent_of_their_mean_size": 4.7}, "CCSD(T) against ωB97M-V": {"on_each_member's_sign": {"agree": 8, "disagree": 0}, "on_each_pair's_order": {"agree": 27, "disagree": 0, "too_close_to_tell": 1}, "mean_difference": 0.03, "mean_absolute_difference_as_percent_of_the_mean_size": 1.9, "mean_absolute_difference_in_changes_between_members_as_percent_of_their_mean_size": 5.1}}}]}